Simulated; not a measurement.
{"formula": "Al3BN4", "space_group": "Cm", "property": "surface energy and band edges", "of": {"face": "(0 0 1)", "terminations": ["half a plane of N, with N at 0.29 Å and Al at 0.79 Å beneath it as cut", "half a plane of N, with Al at 1.14 Å beneath it as cut"]}, "method": {"name": "r²SCAN on a slab", "program": "dft"}, "notes": ["The cut leaves half of one plane on each side, and a face that ends in a whole plane can have very different values.", "The cut breaks 15.4 Al–N (1.88 to 1.92 Å) and 3.1 B–N (1.61 Å) bonds per nm², for the two new faces together.", "The slab's two sides differ, so its energy and stress are their means, and any pair of numbers is in the order of the terminations.", "The slab is bare and stoichiometric. A learned potential (PET-OMat) chose its cut.", "The remaining notes are on the crystal's structure and ground state.", "The gap in r²SCAN is typically 20 to 30% too narrow, by our tests."], "caution": "Some of these results are doubtful; see the notes after them.", "values": {"mean_surface_energy_J_per_m2": null, "ionisation_energy_eV": null, "electron_affinity_eV": null}, "structure": {"cell": {"a": 10.835, "b": 2.993, "c": 5.17, "beta": 117.64}, "sites": [["Al", "2a", 0, 0, 0], ["Al", "2a", 0.2391, 0, 0.5791], ["Al", "2a", 0.4838, 0, 0.4781], ["B", "2a", 0.7332, 0, 0.0493], ["N", "2a", 0.0495, 0, 0.3857], ["N", "2a", 0.2869, 0, 0.2625], ["N", "2a", 0.5668, 0, 0.8904], ["N", "2a", 0.7998, 0, 0.8281]], "relaxed_in": "r²SCAN", "starting_structure": "an ordered model of a disordered alloy, made by putting other elements into a structure from the Materials Project or the Crystallography Open Database and relaxing it with the learned potential PET-OMat", "slab": {"atoms": 80, "thickness_A": 22.9, "surface_cell": {"a": 5.62, "b": 5.99, "gamma": 105.4}}}, "ground_state": {"method": "r²SCAN", "program": "dft", "energy_above_hull_meV_per_atom": 259, "magnetic_order": "none"}, "notes_on_the_results": {"notes": ["As cut, the slab has an electric field inside, from a polar cut or from charge that passes between its sides, and it wasn't relaxed. Another termination of this face needn't have one. Such a field tilts a slab's levels, and makes its energy depend on its thickness. So its figures are unreliable, and none is given as a value."], "on_the_method": {"known_error": "None applies, since it gives no value."}}, "run_times": {"this_property": ["The learned potential PET-OMat, first guess at the structure, which DFT may not use (8 atoms): 8 s on 4 vCPUs (Intel Xeon).", "The learned potential PET-OMat, screening and relaxations of candidate slabs, 5 runs (at most 128 atoms): from 39 s (1 face) to 5.7 min (14 faces) on 16 vCPUs (Intel Xeon), summing to 11 min.", "r²SCAN relaxation in a fixed cell, 2 runs (8 k-points, cell with vacuum): 16 s (56 atoms, 5 steps) and 34 s (88 atoms, 6 steps) on 16 vCPUs (AMD EPYC).", "r²SCAN single point, 10 runs: from 11 s (48 atoms, 16 k-points, cell with vacuum) to 3.0 min (80 atoms, 100 k-points, cell with vacuum) on 16 vCPUs (AMD EPYC), summing to 8.4 min.", "r²SCAN single point, 6 runs: from 6 s (8 atoms, 160 k-points) to 38 s (56 atoms, 6 k-points, cell with vacuum) on 4 vCPUs (AMD EPYC), summing to 80 s.", "r²SCAN single point with band energies (88 atoms, 12 k-points, bands at 22 k-points, cell with vacuum): 55 s on 16 vCPUs (AMD EPYC).", "r²SCAN single point with band energies, 2 runs (8 atoms, bands at 1 k-point): 4 s (80 k-points) and 4 s (108 k-points) on 4 vCPUs (AMD EPYC).", "HSE06 single point with band energies (8 atoms, 80 k-points, bands at 1 k-point): 7 s on 16 vCPUs (AMD EPYC).", "HSE06 single point (56 atoms, 6 k-points, cell with vacuum): 5.0 min on 16 vCPUs (AMD EPYC).", "Together these used 7.1 vCPU-hours.", "These runs were for 5 cuts of its faces together."]}}